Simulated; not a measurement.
{"formula": "NiF3", "space_group": "C2", "property": "Bader charges", "method": {"name": "r²SCAN+U (U = 2.4 eV on Ni), with Bader's analysis of the density", "program": "our DFT code", "known_error": "In our tests on over 100 crystals, our DFT code's and VASP's mean charges of an element differed by 0.01 e in the median, and by about 0.3 e at most, in perchlorates, where our DFT code's match a calculation with all the electrons."}, "notes": ["Sites are numbered by element in the order of the structure's list, and are given only where an element's atoms differ by 0.05 e or more.", "A Bader charge is not an oxidation state: in a salt it's usually smaller, and in an alloy it also counts how the atoms share the space.", "Our own script averages the atoms' charges, and gives any maximum of the density on a bond between two like atoms of a non-metal or metalloid to those atoms.", "The remaining notes are on the crystal's structure and ground state.", "In our tests on five chlorides and bromides, the gap in r²SCAN with a U was up to 1.5 eV too narrow. We have tested no fluoride, whose gap may be several eV too narrow.", "r²SCAN+U can choose the wrong magnetic order, or give one to a crystal that really has none.", "With a U, an order of the d orbitals can distort a crystal far more than it really does."], "caution": "The crystal's structure or ground state is in some doubt; see the notes after the results.", "values": {"mean_charges_e": {"Ni": 1.81, "F": -0.6}, "charges_of_unlike_sites_e": {"Ni1": 1.86, "Ni2": 1.79}, "mean_basin_volumes_Å3": {"Ni": 7.3, "F": 12.5}}, "structure": {"cell": {"a": 8.182, "b": 4.883, "c": 6.74, "beta": 91.91}, "sites": [["Ni", "2a", 0, 0, 0], ["Ni", "4c", 0.163, 0.4871, 0.3398], ["F", "2b", 0, 0.614, 0.5], ["F", "4c", 0.0116, 0.313, 0.1827], ["F", "4c", 0.1312, 0.8163, 0.1802], ["F", "4c", 0.1816, 0.8819, 0.8275], ["F", "4c", 0.1863, 0.1543, 0.5034]], "relaxed_in": "r²SCAN+U (U = 2.4 eV on Ni)", "starting_structure": "a calculated one from the Open Quantum Materials Database"}, "ground_state": {"method": "r²SCAN+U", "program": "our DFT code", "energy_above_hull_meV_per_atom": 76, "magnetic_order": "ferrimagnetic"}, "notes_on_the_results": {"notes": ["The remaining notes are on the crystal's structure and ground state.", "The crystal's relaxation began in space group P321 with 12 atoms in the primitive cell, and didn't keep that symmetry.", "The crystal lies 76 meV per atom above another structure of this formula, one from the Materials Project in space group R-3.", "Against the structure on which the magnetic orders were first compared, the lowest one's relaxation strains the crystal by up to 2.8% and shifts atoms by up to 0.13 Å."]}, "run_times": {"this_property": ["Our DFT code, r²SCAN+U single point with Bader charges (24 atoms, 144 k-points, spin-polarised): 2.9 min on 16 vCPUs (Intel Xeon)."]}}